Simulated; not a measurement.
{"formula": "Sc2VO4(AsO4)", "space_group": "I-4m2", "property": "effective masses", "method": {"name": "r²SCAN without spin–orbit coupling or phonons, as the bare bands' conductivity masses, averaged over each edge's carriers at 300 K", "program": "The DFT code and BoltzTraP2 26.3.1", "known_error": "We have no test on bands as narrow as its holes', whose masses depend strongly on the functional, and whose real carriers often hop as small polarons, while in our tests the electrons' masses of 12 semiconductors were 8% off HSE06's."}, "notes": ["A carrier's mass is the harmonic mean over directions.", "The distance to the next band is the least at one k-point, among the states within 0.1 eV of the edge.", "The remaining notes are on the crystal's structure and ground state.", "In our tests on thirteen oxides of pentavalent V, the gap in r²SCAN was from 13% narrower than the measured one to 30% wider, and more often wider."], "values": {"electron_mass_mₑ": 2.0, "electron_masses_by_direction_mₑ": {"in the ab plane": 1.8, "along c": 2.5}, "electron_density_of_states_mass_mₑ": 1.9, "effective_density_of_conduction_states_at_300_K_per_cm3": 6.6e+19, "conduction_bottom_at": "Γ", "distance_to_the_next_conduction_band_eV": 0.29, "hole_mass_mₑ": 3.6, "hole_masses_by_direction_mₑ": {"in the ab plane": 2.9, "along c": 6.5}, "hole_density_of_states_mass_mₑ": 4.4, "effective_density_of_valence_states_at_300_K_per_cm3": 2.3e+20, "valence_top_at": "Γ", "distance_to_the_next_valence_band_eV": 0.12}, "structure": {"cell": {"a": 6.753, "c": 6.119}, "sites": [["Sc", "2a", 0, 0, 0], ["Sc", "2c", 0, 0.5, 0.25], ["V", "2b", 0, 0, 0.5], ["As", "2d", 0, 0.5, 0.75], ["O", "8i", 0.1915, 0, 0.6806], ["O", "8i", 0.3123, 0, 0.0687]], "relaxed_in": "r²SCAN", "starting_structure": "a calculated one, made by putting other elements into a structure from the Materials Project or the Crystallography Open Database and relaxing it with the learned potential PET-OMat"}, "ground_state": {"method": "r²SCAN", "program": "dft", "energy_above_hull_meV_per_atom": 1, "magnetic_order": "none"}, "run_times": {"this_property": ["r²SCAN single point with band energies, 2 runs (12 atoms, 4×4×4 k-mesh): 7 s (bands at 19 k-points) and 10 s (bands at 46 k-points) on 4 vCPUs (AMD EPYC).", "r²SCAN single point with band energies, 3 runs (12 atoms, 4×4×4 k-mesh): from 8 s (bands at 156 k-points) to 11 s (bands at 320 k-points) on 16 vCPUs (AMD EPYC), summing to 28 s.", "BoltzTraP2, band interpolation and Boltzmann transport (12 atoms, 5 bands, 197 irreducible k-points): 8 s on 4 vCPUs (AMD EPYC).", "Together these used 9.1 vCPU-minutes."]}}